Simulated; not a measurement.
{"formula": "TiNiB", "space_group": "Cmcm", "property": "electric field gradients and quadrupole couplings", "method": {"name": "r²SCAN", "program": "our DFT code", "known_error": "In our tests on 74 crystals, 83 quadrupole couplings of various elements lay typically 10% from the measured ones, and within 25% four times in five, though small ones can be far off."}, "notes": ["The gradients are for atoms at rest. Vzz is the tensor's principal value of largest size. A coupling is the size of eQVzz/h, for the isotope's tabulated quadrupole moment Q (Stone, IAEA, INDC(NDS)-0833, 2021).", "The gradient at Ni is less sure than the known error says. In our repeats of gradients over 0.3 × 10²¹ V/m² that passed our other checks, our DFT code's and VASP's sizes differed by over a quarter at 17 of 48 sites of Ni and 12 of 44 of Ir, against 4% of all others."], "caution": "Some of these results are doubtful; see the notes after them.", "structure": {"cell": {"a": 3.159, "b": 13.119, "c": 3.009}, "sites": [["Ti", "4c", 0, 0.0999, 0.25], ["Ni", "4c", 0, 0.2993, 0.25], ["B", "4c", 0, 0.4656, 0.25]], "relaxed_in": "r²SCAN", "starting_structure": "a calculated one from the Alexandria database"}, "values": {"sites": {"Ti": {"Vzz_1e21_V_per_m2": -0.75, "asymmetry": 0.43, "isotope": "49Ti", "quadrupole_coupling_size_MHz": 4.48, "highest_NQR_line_MHz": 0.942}, "Ni": {"Vzz_1e21_V_per_m2": -4.38, "asymmetry": 0.07, "isotope": "61Ni", "quadrupole_coupling_size_MHz": 17.2, "highest_NQR_line_MHz": 8.58}, "B": {"Vzz_1e21_V_per_m2": -0.25, "asymmetry": 0.9, "Vzz_axis": "along c", "isotope": "11B", "quadrupole_coupling_size_MHz": 0.241, "highest_NQR_line_MHz": 0.136}}}, "ground_state": {"method": "r²SCAN", "program": "our DFT code", "energy_above_hull_meV_per_atom": 68, "magnetic_order": "none"}, "notes_on_the_results": {"notes": ["By Löwdin's projections, B's p orbital along the axis of Vzz holds 0.88 electrons, and the two across it 0.97 each on average. These counts move charge from anions to cations, so they compare only between sites with like neighbours, and to about 0.03 electron. In our tests an imbalance of under 0.2 electron followed the gradient poorly.", "At Ti and Ni, a coarser mesh of k-points may change the gradient by up to a quarter, or by 0.04 × 10²¹ V/m² where it is small.", "Where the asymmetry is near 1, Vzz's sign and axis say little."]}, "run_times": {"this_property": ["Our DFT code, r²SCAN single point with electric field gradients (6 atoms, 6,600 k-points): 17 s on 16 vCPUs (AMD EPYC).", "Our DFT code, r²SCAN single point with electric field gradients (6 atoms, 3,072 k-points): 33 s on 4 vCPUs (AMD EPYC).", "Our DFT code, r²SCAN single point (6 atoms, 1,404 k-points): 13 s on 4 vCPUs (AMD EPYC).", "Together these used 7.6 vCPU-minutes."]}}